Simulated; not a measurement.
{"film": "porous organosilicate glass (SiCOH) with two methyl groups to three Si", "guest": "Mn", "charge": "0", "method": "Plane-wave PAW DFT in our DFT code, at Γ, in fixed periodic cells with one added atom of the guest. Many starts were proposed by a learned potential, and r²SCAN found every structure here, with a cutoff of 330 eV, coarse grids and a held total spin. Energies are single points at those structures, with a free spin and the program's search for lower electronic states, in r²SCAN, r²SCAN+rVV10 and PBEsol at 570 eV, and in HSE06 and DD-PBE0 at 510 eV. (The cutoffs are smooth, and the program's warnings quote their upper ends, 10% higher.) Another method may prefer another site, spin or path than r²SCAN's. DD-PBE0 is PBE0 with 1/ε∞ of exact exchange, here 0.54. A full shell with a wide gap was tested for a magnetic state only in r²SCAN. There is no spin–orbit coupling, and no thermal or zero-point term. A cell's highest filled and lowest empty Kohn–Sham levels are given where they lie at the guest, shifted for its images, which can put them outside the gap.", "cells": "The film is modelled by 5 periodic cells, with no surface, which were chosen from 12 for a low energy and a wide gap. Each was built from chosen groups, with no dangling bond, by Wooten, Winer and Weaire's bond switching on our own rough springs, at a chosen 1.12 g/cm³ and around a pore about 1 nm wide, so its chemistry is assumed, and a deposited film has more defects. The learned potential PET-MAD-S 1.6 then relaxed each, with or without a brief anneal, and kept whichever of 50 or more local disturbances lowered it, and r²SCAN+rVV10 relaxed it to zero stress. This record uses 3 of them.", "check_against_measurements": "This film and charge haven't been checked. In the method's main check, which it missed, singly charged ions' barriers in SiO₂ and As₂Se₃ were about a quarter too low. Six looser comparisons were from 56% too low to 31% too high, and four disputed or doubtful measurements were missed by factors of 2 to 9.", "known_errors": "Cells' barriers scatter by a median 21% of their mean. A missed chain leaves a barrier too high, and a missed site too low. Searched twice as hard from another seed, 11 barriers under 2.8 eV moved by a mean of 7% (37% at worst). Higher ones are usually too high: 11 moved by a mean of 12% (39% at worst), mostly downwards. The RPA, at r²SCAN's structures, differed from 113 full shells' barriers by a mean of 4%, and VASP's r²SCAN from 14 barriers by 1%. In cells four times as large, 9 barriers at charge +1 moved by a mean of 1.4%, and 3 other saddles weren't found again. Real films have rarer and deeper traps, and other defects, than a few small cells do.", "film_alone": {"atoms_in_a_cell": {"Si": 27, "C": 18, "O": 45, "H": 54}, "density_g_per_cm3": 1.29, "r²SCAN_permittivity_at_Γ_as_a_median_of_three_cells": {"static": 2.59, "optical": 1.85}, "gap_at_Γ_eV": {"r²SCAN": 6.39, "r²SCAN+rVV10": 6.26, "PBEsol": 5.65, "HSE06": 7.02, "DD-PBE0": 10.24}}, "definitions": "A cell's barrier is the highest top on the lowest chain of hops found that takes the guest from its lowest site to a site at least 10 Å away, and counts from the lowest site. The search, in r²SCAN, pulled the guest from the low sites in many directions, ran elastic bands between some of them, converged the saddles that mattered, and relaxed to both sides of each. The other methods were run only at the first site and r²SCAN's one or two highest tops, so they can miss their own highest. It's that atom's own barrier, with no field and no other defect. The charge is the whole cell's, and the barrier has no correction for its images. The film's strain energy is that of its atoms as they stand, with the guest taken away, over the untouched film. Its lasting change compares the last site with the first, each emptied and relaxed. Two of the film's atoms count as bonded up to 0.33 Å over their covalent radii's sum, unless both are Si, Ge, B or P and they share two or more N, O or C neighbours. A bond is listed as broken or made only if their distance also changes by over 0.5 Å, and a metal's contacts with metals, Si or Ge aren't listed.", "this_charge's_mean_energy_over_the_stablest_at_mid-gap_eV": {"r²SCAN": 0.0, "HSE06": 0.32}, "mean_barrier_eV": {"r²SCAN": 1.88, "r²SCAN+rVV10": 1.85, "PBEsol": 1.56, "HSE06": 2.09, "DD-PBE0": 2.44}, "methods_spread_percent_of_r²SCAN's": 47, "methods_agree_on_the_cells'_order": true, "rates": {"about": "log₁₀ of the rate a second of such a move, from each method's mean barrier, with an assumed prefactor of 10¹³ a second, no field, and the film and the charge unchanged. An error of 0.2 eV is 1.5 powers of ten at 400 °C.", "100 °C": {"r²SCAN": -12.4, "r²SCAN+rVV10": -12.0, "PBEsol": -8.1, "HSE06": -15.2, "DD-PBE0": -20.0, "r²SCAN's_slowest_and_fastest_cells": [-14.9, -9.5]}, "400 °C": {"r²SCAN": -1.1, "r²SCAN+rVV10": -0.9, "PBEsol": 1.3, "HSE06": -2.6, "DD-PBE0": -5.3, "r²SCAN's_slowest_and_fastest_cells": [-2.4, 0.5]}}, "by_cell": {"cell 1": {"search": "6 paths that a learned potential proposed, 147 pulls (11 of them drawing together atoms of the film that had lost a bond) and 2 bands met 83 sites and 10 converged saddles, in 7,807 force calls, of which the last 3,880 gained little or nothing.", "barrier_eV": {"r²SCAN": 2.06, "r²SCAN+rVV10": 2.07, "PBEsol": 1.76, "HSE06": 2.24, "DD-PBE0": 2.67}, "r²SCAN": {"lowest_site": {"film's_bonds_changed": {"broken": {"C–H": 1}}, "neighbours_Å": "H 1.69, C 2.11, O 2.37, O 2.43", "guest's_Bader_charge_e": 1.2, "cell's_moment_μB": 5.0, "guest's_Hirshfeld_moment_μB": 4.74, "highest_filled_level": {"over_the_film's_valence_edge_eV": 2.72, "share_on_the_guest": 0.28}, "lowest_empty_level": {"over_the_film's_valence_edge_eV": 5.98, "share_on_the_guest": 0.74}, "film's_strain_energy_eV": 5.17, "atoms_within_3.6_Å_of_the_guest_xyz": "H -0.79 -0.35 -1.45; C 0.67 1.58 1.22; O -0.90 -1.54 1.56; O 1.34 -1.96 0.50; H 0.03 2.45 1.01; H 0.48 1.30 2.26; Si 0.40 -2.54 1.73; Si 2.39 2.05 1.04; H 1.39 0.16 -3.22"}, "highest_top": {"distance_from_the_lowest_site_Å": 3.8, "film's_bonds_changed_since_then": {"made": {"C–H": 1}}, "neighbours_Å": "H 1.64, O 2.26", "guest's_Bader_charge_e": 0.5, "cell's_moment_μB": 5.0, "guest's_Hirshfeld_moment_μB": 4.94, "highest_filled_level": {"over_the_film's_valence_edge_eV": 3.93, "share_on_the_guest": 0.4}, "lowest_empty_level": {"over_the_film's_valence_edge_eV": 5.92, "share_on_the_guest": 0.57}, "film's_strain_energy_eV": 1.8, "atoms_within_3.6_Å_of_the_guest_xyz": "H 0.01 1.36 0.91; O 0.24 -1.84 1.29; C -0.48 0.64 2.12; H -1.57 0.72 2.02; Si 0.05 -1.00 2.71; H -0.14 1.45 2.76; H 3.11 1.00 0.11; H 3.28 -0.67 -0.46; Si 0.58 -3.40 0.84; H -0.65 -3.29 -1.28"}, "hops": [{"top_eV": 1.62, "neighbours_at_the_top_Å": "H 1.78, H 1.83, C 2.04, O 2.34", "next_site_eV": 0.84, "neighbours_there_Å": "C 2.05, C 2.09", "guest_moves_Å": 3.5, "film's_largest_move_Å": 4.3, "lesser_sites_passed": 3}, {"top_eV": 1.63, "neighbours_at_the_top_Å": "H 1.75, H 1.84, C 2.09, O 2.41", "next_site_eV": 0.33, "neighbours_there_Å": "H 1.68, C 2.13, O 2.26", "guest_moves_Å": 1.8, "film's_largest_move_Å": 2.1}, {"top_eV": 2.06, "neighbours_at_the_top_Å": "H 1.64, O 2.26", "next_site_eV": 1.01, "neighbours_there_Å": "none (the nearest is H at 3.48)", "guest_moves_Å": 2.2, "film's_largest_move_Å": 3.3, "lesser_sites_passed": 1}, {"top_eV": 1.25, "neighbours_at_the_top_Å": "none (the nearest is H at 2.96)", "next_site_eV": 1.05, "neighbours_there_Å": "O 2.33", "guest_moves_Å": 8.2, "film's_largest_move_Å": 0.6, "lesser_sites_passed": 2}], "film's_bonds_changed_at_the_end": {"made": {"C–H": 1}}, "lasting_change_in_the_film_eV": 0.0}}, "cell 2": {"search": "2 paths that a learned potential proposed, 234 pulls (15 of them drawing together atoms of the film that had lost a bond) and 8 bands met 115 sites and 12 converged saddles, in 14,210 force calls, of which the last 3,792 gained little or nothing.", "barrier_eV": {"r²SCAN": 1.66, "r²SCAN+rVV10": 1.61, "PBEsol": 1.31, "HSE06": 1.84, "DD-PBE0": 2.0}, "r²SCAN": {"lowest_site": {"film's_bonds_changed": {"broken": {"C–H": 2}, "made": {"C–H": 1}}, "neighbours_Å": "H 1.68, C 2.13, O 2.30, O 2.50", "guest's_Bader_charge_e": 1.2, "cell's_moment_μB": 5.0, "guest's_Hirshfeld_moment_μB": 4.73, "highest_filled_level": {"over_the_film's_valence_edge_eV": 2.63, "share_on_the_guest": 0.28}, "lowest_empty_level": {"over_the_film's_valence_edge_eV": 5.93, "share_on_the_guest": 0.76}, "film's_strain_energy_eV": 5.22, "atoms_within_3.6_Å_of_the_guest_xyz": "H -1.68 -0.09 0.09; C 1.81 -1.02 0.45; O 0.40 1.86 -1.28; O 0.84 2.03 1.20; H 1.78 -2.00 -0.04; H 2.69 -0.49 0.08; Si 0.83 2.98 -0.14; Si 1.84 -1.20 2.25; O -0.98 0.70 -3.15; O 1.70 0.28 2.97; H -2.40 -1.53 1.95; O 0.55 -2.08 2.72; Si -0.10 2.02 -2.86; Si 1.72 1.83 2.57"}, "highest_top": {"distance_from_the_lowest_site_Å": 4.5, "film's_bonds_changed_since_then": "none", "neighbours_Å": "H 1.65, H 1.79, H 2.28, O 2.28", "guest's_Bader_charge_e": 1.2, "cell's_moment_μB": 5.0, "guest's_Hirshfeld_moment_μB": 4.56, "highest_filled_level": {"over_the_film's_valence_edge_eV": 2.69, "share_on_the_guest": 0.27}, "lowest_empty_level": {"over_the_film's_valence_edge_eV": 5.59, "share_on_the_guest": 0.82}, "film's_strain_energy_eV": 6.2, "atoms_within_3.6_Å_of_the_guest_xyz": "H 0.43 0.85 -1.35; H 0.23 -1.53 0.90; H 2.12 -0.16 0.83; O -1.01 1.18 1.66; C 1.59 -1.01 1.30; C -1.05 -2.05 0.37; H -1.70 -1.61 -0.40; H 2.12 -1.89 0.96; H -0.63 -2.96 -0.06; H -1.30 2.44 -1.41; Si -2.58 0.66 1.85; Si 0.11 1.70 2.77; O -3.19 0.68 0.36; O 1.31 2.34 1.90; H -0.74 0.83 -3.17"}, "hops": [{"top_eV": 0.88, "top_is": "the highest point of a pull or a band, as no saddle converged", "neighbours_at_the_top_Å": "H 1.74, C 2.07, O 2.36", "next_site_eV": 0.11, "neighbours_there_Å": "H 1.68, C 2.11, O 2.34, O 2.52", "guest_moves_Å": 4.3, "film's_largest_move_Å": 6.6, "lesser_sites_passed": 1}, {"top_eV": 0.73, "top_is": "the highest point of a pull or a band, as no saddle converged", "neighbours_at_the_top_Å": "H 1.65, C 2.11", "next_site_eV": 0.2, "neighbours_there_Å": "H 1.67, C 2.11, O 2.37", "guest_moves_Å": 0.4, "film's_largest_move_Å": 1.4}, {"top_eV": 1.66, "neighbours_at_the_top_Å": "H 1.65, H 1.79, H 2.28, O 2.28", "next_site_eV": 0.03, "neighbours_there_Å": "H 1.68, C 2.11, O 2.38, O 2.59", "guest_moves_Å": 4.4, "film's_largest_move_Å": 3.8, "lesser_sites_passed": 1}, {"top_eV": 0.81, "top_is": "the highest point of a pull or a band, as no saddle converged", "neighbours_at_the_top_Å": "H 1.65, C 2.12, O 2.58", "next_site_eV": 0.47, "neighbours_there_Å": "H 1.67, C 2.13, O 2.42", "guest_moves_Å": 4.5, "film's_largest_move_Å": 7.3}], "film's_bonds_changed_at_the_end": {"broken": {"C–H": 1}, "made": {"C–H": 1}}, "lasting_change_in_the_film_eV": 0.0}}, "cell 3": {"search": "6 paths that a learned potential proposed, 115 pulls (4 of them drawing together atoms of the film that had lost a bond) and 12 bands met 87 sites and 11 converged saddles, in 7,848 force calls, of which the last 4,041 gained little or nothing.", "barrier_eV": {"r²SCAN": 1.93, "r²SCAN+rVV10": 1.88, "PBEsol": 1.62, "HSE06": 2.2, "DD-PBE0": 2.65}, "r²SCAN": {"lowest_site": {"film's_bonds_changed": {"broken": {"C–H": 1}}, "neighbours_Å": "H 1.68, C 2.10, O 2.48, O 2.62", "guest's_Bader_charge_e": 1.19, "cell's_moment_μB": 5.0, "guest's_Hirshfeld_moment_μB": 4.76, "highest_filled_level": {"over_the_film's_valence_edge_eV": 2.44, "share_on_the_guest": 0.28}, "lowest_empty_level": {"over_the_film's_valence_edge_eV": 5.66, "share_on_the_guest": 0.79}, "film's_strain_energy_eV": 5.19, "atoms_within_3.6_Å_of_the_guest_xyz": "H -1.59 -0.44 0.33; C 2.02 -0.58 0.10; O -0.27 2.40 0.55; O -0.86 1.68 -1.82; H 2.20 -0.84 1.15; H 2.63 0.30 -0.12; Si -1.28 2.80 -0.70; Si 2.65 -1.97 -0.89; H 1.98 1.45 2.44; O 1.35 1.14 -3.08"}, "highest_top": {"distance_from_the_lowest_site_Å": 1.8, "film's_bonds_changed_since_then": "none", "neighbours_Å": "H 1.64, O 2.30", "guest's_Bader_charge_e": 0.53, "cell's_moment_μB": 5.0, "guest's_Hirshfeld_moment_μB": 4.86, "highest_filled_level": {"over_the_film's_valence_edge_eV": 4.03, "share_on_the_guest": 0.41}, "lowest_empty_level": {"over_the_film's_valence_edge_eV": 6.03, "share_on_the_guest": 0.53}, "film's_strain_energy_eV": 1.75, "atoms_within_3.6_Å_of_the_guest_xyz": "H 0.32 0.66 1.46; O 1.88 -0.83 -1.02; C 1.77 0.40 1.41; Si 2.60 -0.92 0.48; H 2.14 1.40 1.17; H -1.66 0.57 -2.47; O 0.89 2.29 -1.78; H 1.82 0.26 2.49; O 2.14 -2.37 1.08; O -1.38 3.18 -0.77; Si -0.63 2.78 -2.15"}, "hops": [{"top_eV": 0.2, "top_is": "the highest point of a pull or a band, as no saddle converged", "neighbours_at_the_top_Å": "H 1.68, C 2.11, O 2.61", "next_site_eV": 0.04, "neighbours_there_Å": "H 1.68, C 2.12, O 2.39, O 2.43", "guest_moves_Å": 1.4, "film's_largest_move_Å": 2.1}, {"top_eV": 1.93, "neighbours_at_the_top_Å": "H 1.64, O 2.30", "next_site_eV": 0.79, "neighbours_there_Å": "none (the nearest is O at 3.37)", "guest_moves_Å": 11.1, "film's_largest_move_Å": 2.5, "lesser_sites_passed": 6}], "film's_bonds_changed_at_the_end": {"made": {"C–H": 1}}, "lasting_change_in_the_film_eV": 0.0}}}, "run_times": ["further relaxations at one charge, in r²SCAN at the searches' cutoff, in our DFT code, 3 runs (145 atoms): 154 to 181 s each on one H100.", "a stretch of the search for hops, in r²SCAN at the searches' cutoff, in our DFT code, 6 runs (145 atoms): 696 to 2,597 s each on one H100.", "searches for saddles and their ends with a learned potential, and not DFT, 6 runs (145 atoms): 424 to 957 s each on one shared H100.", "saddles from proposed paths, in r²SCAN at the searches' cutoff, in our DFT code, 3 runs (145 atoms): 111 to 210 s each on one H100.", "bands that could complete a lower chain, in r²SCAN at the searches' cutoff, in our DFT code, 2 runs (145 atoms): 65 to 188 s each on one H100.", "single points in r²SCAN, with the search for lower states, in our DFT code, 9 runs (144 to 145 atoms): 137 to 877 s each on 8 vCPUs (AMD EPYC 9755).", "single points in r²SCAN, then r²SCAN+rVV10, then PBEsol, with the search for lower states, in our DFT code, 6 runs (145 atoms): 220 to 352 s each on 8 vCPUs (AMD EPYC 9755).", "single points in HSE06, then DD-PBE0, with the search for lower states, in our DFT code, 6 runs (145 atoms): 33 to 43 s each on one H100.", "relaxations of the film with the guest taken out, in r²SCAN at the searches' cutoff, in our DFT code, 3 runs (144 atoms): 326 to 485 s each on 4 vCPUs (AMD EPYC 9755)."]}